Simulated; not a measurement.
{"formula": "AgInS2", "space_group": "Pna2_1", "property": "surface energy and band edges", "of": {"face": "(1 1 0)", "terminations": ["half a plane of AgS, with AgS at 0.40 Å beneath it as cut", "half a plane of AgS, with AgS at 0.95 Å and InS at 1.42 Å beneath it as cut"]}, "method": {"name": "r²SCAN on a slab", "program": "dft"}, "notes": ["The cut leaves half of one plane on each side, and a face that ends in a whole plane can have very different values.", "The cut breaks 6.8 Ag–S (2.56 to 2.57 Å) and 2.7 In–S (2.48 Å) bonds per nm², for the two new faces together.", "The slab's two sides differ, so its energy and stress are their means, and any pair of numbers is in the order of the terminations.", "The slab is bare and stoichiometric. A learned potential (PET-OMat) chose its cut.", "The remaining notes are on the crystal's structure and ground state.", "r²SCAN puts Cu's and Ag's filled d levels too high, so such a compound's gap is typically 0.6 to 1.1 eV too narrow, and can close."], "caution": "Some of these results are doubtful; see the notes after them.", "structure": {"cell": {"a": 7.049, "b": 8.299, "c": 6.743}, "sites": [["Ag", "4a", 0.0883, 0.1239, 0], ["In", "4a", 0.077, 0.6258, -0.0043], ["S", "4a", 0.0718, 0.6217, 0.3641], ["S", "4a", 0.0892, 0.1286, 0.3787]], "relaxed_in": "r²SCAN", "starting_structure": "a measured one from the Crystallography Open Database", "slab": {"atoms": 96, "thickness_A": 16.1, "surface_cell": {"a": 6.74, "b": 21.78, "gamma": 90.0}}}, "values": {"mean_surface_energy_J_per_m2": null, "ionisation_energy_eV": null, "electron_affinity_eV": null}, "ground_state": {"method": "r²SCAN", "program": "dft", "energy_above_hull_meV_per_atom": 0, "magnetic_order": "none"}, "notes_on_the_results": {"notes": ["As cut, the slab has an electric field inside, from a polar cut or from charge that passes between its sides, and it wasn't relaxed. Another termination of this face needn't have one. Such a field tilts a slab's levels, and makes its energy depend on its thickness. So its figures are unreliable, and none is given as a value."], "on_the_method": {"known_error": "None applies, since it gives no value."}}, "run_times": {"this_property": ["The learned potential PET-OMat, first guess at the structure, which DFT may not use (16 atoms): 8 s on 4 vCPUs (Intel Xeon).", "The learned potential PET-OMat, screening and relaxations of candidate slabs, 3 runs (at most 128 atoms): from 59 s (1 face) to 5.2 min (13 faces) on 16 vCPUs, summing to 7.7 min.", "r²SCAN relaxation in a fixed cell, 8 runs (cell with vacuum): from 68 s (32 atoms, 16 k-points, 3 steps) to 7.0 min (48 atoms, 12 k-points, 3 steps) on 16 vCPUs, summing to 31 min.", "r²SCAN single point, 14 runs: from 25 s (32 atoms, 20 k-points, cell with vacuum) to 15 min (48 atoms, 45 k-points, cell with vacuum) on 16 vCPUs, summing to 40 min.", "r²SCAN single point, 7 runs: from 44 s (32 atoms, 6 k-points, cell with vacuum) to 94 s (16 atoms, 100 k-points) on 4 vCPUs (Intel Xeon), summing to 7.9 min.", "r²SCAN single point (96 atoms, 27 k-points, cell with vacuum): 26 min on 32 vCPUs (AMD EPYC).", "r²SCAN single point with band energies, 4 runs (48 atoms, cell with vacuum): from 2.4 min (15 k-points, bands at 14 k-points) to 5.5 min (20 k-points, bands at 16 k-points) on 16 vCPUs (AMD EPYC), summing to 16 min.", "r²SCAN single point with band energies (16 atoms, 54 k-points, bands at 1 k-point): 22 s on 4 vCPUs (Intel Xeon).", "HSE06 single point, 5 runs: from 2.9 min (16 atoms, 54 k-points) to 31 min (32 atoms, 6 k-points, cell with vacuum) on 16 vCPUs, summing to 54 min.", "Together these used 54 vCPU-hours.", "These runs were for 6 cuts of its faces together."]}}